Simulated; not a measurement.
{"formula": "Ho5YN6", "space_group": "C2/m", "property": "electric field gradients and quadrupole couplings", "method": {"name": "r²SCAN", "program": "our DFT code", "known_error": "In our tests on 74 crystals, 83 quadrupole couplings of various elements lay typically 10% from the measured ones, and within 25% four times in five, though small ones can be far off."}, "notes": ["The gradients are for atoms at rest. Vzz is the tensor's principal value of largest size. A coupling is the size of eQVzz/h, for the isotope's tabulated quadrupole moment Q (Stone, IAEA, INDC(NDS)-0833, 2021). A site's number counts its element's sites in the structure's order.", "Any hyperfine field from the 4f moments of Ho is left out.", "The remaining notes are on the crystal's structure and ground state.", "Ho is calculated as trivalent, with its 4f electrons held in the core, so their moment and levels are left out. Its PAW file is pslibrary's, regenerated with an added f projector that was set by agreement with VASP."], "caution": "Some of these results are doubtful; see the notes after them.", "structure": {"cell": {"a": 5.951, "b": 10.308, "c": 5.951, "beta": 109.47}, "sites": [["Ho", "2a", 0, 0, 0], ["Ho", "4g", 0, 0.3331, 0], ["Ho", "4h", 0, 0.1666, 0.5], ["Y", "2d", 0, 0.5, 0.5], ["N", "4i", 0.249, 0, 0.7508], ["N", "8j", 0.2492, 0.1673, 0.2494]], "relaxed_in": "r²SCAN", "starting_structure": "a calculated one from the Alexandria database"}, "values": {"sites": {"Ho1": {"Vzz_1e21_V_per_m2": null}, "Ho2": {"Vzz_1e21_V_per_m2": null}, "Ho3": {"Vzz_1e21_V_per_m2": null}, "Y": {"Vzz_1e21_V_per_m2": 0.057, "asymmetry": 0.5}, "N1": {"Vzz_1e21_V_per_m2": 0.046, "asymmetry": 0.39, "Vzz_axis": "at 87° to its shortest bond (to Ho)", "isotope": "14N", "quadrupole_coupling_size_MHz": 0.023, "highest_NQR_line_MHz": 0.019}, "N2": {"Vzz_1e21_V_per_m2": -0.044, "asymmetry": 0.87, "Vzz_axis": "at 12° to its shortest bond (to Ho)", "isotope": "14N", "quadrupole_coupling_size_MHz": 0.022, "highest_NQR_line_MHz": 0.021}}}, "ground_state": {"method": "r²SCAN", "program": "our DFT code", "energy_above_hull_meV_per_atom": 2, "magnetic_order_without_4f_moments": "none"}, "notes_on_the_results": {"notes": ["In 10²¹ V/m², Vzz comes out as −1.18 (asymmetry 0.62) at Ho1, +0.68 (asymmetry 0.21) at Ho2 and −0.33 (asymmetry 0.08) at Ho3. That isn't given as a value, since the 4f electrons are frozen as a round shell, which leaves out their own gradient.", "By Löwdin's projections, N1's p orbital along the axis of Vzz holds 1.42 electrons, and the two across it 1.42 each on average; N2's p orbital along the axis of Vzz holds 1.42 electrons, and the two across it 1.42 each on average. These counts move charge from anions to cations, so they compare only between sites with like neighbours, and to about 0.03 electron. In our tests an imbalance of under 0.2 electron followed the gradient poorly.", "Where the asymmetry is near 1, Vzz's sign and axis say little.", "The remaining notes are on the crystal's structure and ground state.", "In r²SCAN, a gap as narrow as this crystal's is often half the real one, or less."]}, "run_times": {"this_property": ["Our DFT code, r²SCAN single point with electric field gradients (12 atoms, 240 k-points): 23 s on 4 vCPUs (Intel Xeon).", "Our DFT code, r²SCAN single point (12 atoms, 240 k-points): 18 s on 4 vCPUs (Intel Xeon).", "Together these used 2.7 vCPU-minutes."]}}